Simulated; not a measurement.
{"formula": "La2AgBi", "space_group": "P4/mmm", "property": "magnetic ground state among collinear orders", "method": {"name": "r²SCAN+rVV10", "program": "dft", "known_error": "On metals with no moment on V to Ni or in an f shell in our tests, it told rightly whether a magnet has a net moment or is an antiferromagnet in 4 of 7, gave moments to 7 of 18 that have no magnetic order, and made weak magnets' moments several times too large. Its competing phases and elements may have used any of our builds. Put on one zero, their energies agreed within 0.13 meV per atom in nine of ten, but about one magnetic run in fifty ended in another state."}, "notes": ["The moments are spins alone, and a site's is that within a sphere whose radius is about 0.4 of its atom's shortest bond.", "The values with spin–orbit coupling rest on a further run, with no atom moved and the spins started along c. All the others leave it out.", "The polarisation is averaged over about 0.1 eV."], "caution": "Some of these results are doubtful; see the notes after them.", "values": {"magnetic_order": "ferromagnetic", "kind_of_order_is_decided_in_this_method": false, "net_moment_μB_per_formula_unit": 0.96, "magnetisation_T": 0.094, "site_moments_μB": {"La": 0.25}, "spin_polarisation_at_fermi_level_percent": 7, "with_spin_orbit": {"sizes_of_spin_moments_μB": {"La": 0.25}, "net_spin_moment_μB_per_formula_unit": 0.96}, "without_it_on_the_same_k_points": {"sizes_of_spin_moments_μB": {"La": 0.25}, "net_spin_moment_μB_per_formula_unit": 0.95}, "list_of_orders": [{"order": "parallel spins", "energy_meV_per_magnetic_atom": 0}, {"order": "spins opposed in all of the La–La pairs at 4.19 Å", "energy_meV_per_magnetic_atom": 3.2}, {"order": "no moments", "energy_meV_per_magnetic_atom": 13.2}]}, "structure": {"cell": {"a": 5.333, "c": 4.19}, "sites": [["La", "2e", 0, 0.5, 0.5], ["Ag", "1a", 0, 0, 0], ["Bi", "1c", 0.5, 0.5, 0]], "relaxed_in": "r²SCAN+rVV10", "starting_structure": "a calculated one from the Alexandria database"}, "ground_state": {"method": "r²SCAN+rVV10", "program": "dft", "energy_above_hull_meV_per_atom": 112}, "notes_on_the_results": {"notes": ["By their coarse meshes of k-points, the list's energies can be several meV off.", "The magnetic order is undecided, since the lowest states are too close to rank with confidence. One of them has opposed spins and no net moment, and the values are for another. DFT often gives a metal weak moments that the real one lacks, so this one's may not be real.", "This is the lowest state found from eight collinear starts. The list's distances and energies, per La, are from rougher runs with fewer k-points, on the structure relaxed from parallel spins. With the full k-points, and relaxed only where that promised a gain, the best other state lies 3.9 meV per La higher."]}}